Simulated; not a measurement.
{"formula": "C12H10Cl2NNaO5", "space_group": "P-1", "property": "band gap under pressure", "method": {"name": "r²SCAN+rVV10, from cells of slightly less and more volume with the shape and atoms relaxed, at 0 K", "program": "dft", "known_error": "In our tests of r²SCAN on nine mostly stiff crystals without moments, the gap's dE/d ln V was on average 1.0 eV from the measured one and its dE/dP 7 meV per GPa, though a soft crystal's error per GPa can be many times that."}, "notes": ["Its molecules, chains or layers are only weakly bound to one another, so the modulus, and any slope per GPa, is rough.", "The remaining notes are on the crystal's structure and ground state.", "The gap in r²SCAN+rVV10 is typically 20 to 30% too narrow, by our tests."], "caution": "Some of these results are doubtful; see the notes after them.", "structure": {"cell": {"a": 4.877, "b": 8.141, "c": 16.332, "alpha": 87.16, "beta": 83.53, "gamma": 90.41}, "sites": [["Na", "2i", 0.2082, 0.0337, 0.2433], ["C", "2i", -0.0095, 0.4412, 0.6941], ["C", "2i", 0.0397, 0.9166, 0.923], ["C", "2i", 0.0511, 0.5054, 0.1636], ["C", "2i", 0.0609, 0.9319, 0.5798], ["C", "2i", 0.1084, 0.5165, 0.3866], ["C", "2i", 0.1547, 0.3857, 0.8503], ["C", "2i", 0.1669, 0.9416, 0.0639], ["C", "2i", 0.1659, 0.9382, 0.4282], ["C", "2i", 0.1862, 0.8656, 0.988], ["C", "2i", 0.1959, 0.3284, 0.706], ["C", "2i", 0.2083, 0.8783, 0.5081], ["C", "2i", 0.2779, 0.3011, 0.7841], ["O", "2i", 0.0603, 0.8569, 0.8533], ["O", "2i", 0.0961, 0.8816, 0.6517], ["O", "2i", 0.3011, 0.9026, 0.1219], ["O", "2i", 0.2964, 0.8943, 0.3632], ["O", "2i", 0.4734, 0.7506, 0.747], ["N", "2i", 0.1263, 0.4812, 0.2399], ["H", "2i", -0.0017, 0.4108, 0.5658], ["H", "2i", 0.0711, 0.386, 0.4031], ["H", "2i", 0.1594, 0.434, 0.1165], ["H", "2i", 0.2165, 0.3655, 0.9114], ["H", "2i", 0.3294, 0.541, 0.3841], ["H", "2i", 0.2831, 0.3972, 0.2483], ["H", "2i", 0.2926, 0.2632, 0.6543], ["H", "2i", 0.3371, 0.7694, 0.7948], ["H", "2i", 0.3746, 0.7828, 0.6996], ["H", "2i", 0.4385, 0.2146, 0.7949], ["Cl", "2i", 0.41, 0.701, 0.9739], ["Cl", "2i", 0.4662, 0.7347, 0.5191]], "relaxed_in": "r²SCAN+rVV10", "starting_structure": "a measured one from the Crystallography Open Database"}, "values": {"gap_slope_with_pressure_meV_per_GPa": -91.4, "gap_slope_with_log_volume_eV": 1.42, "least_direct_gap_slope_with_log_volume_eV": 0.99, "hydrostatic_bulk_modulus_GPa": 15.6}, "ground_state": {"method": "r²SCAN+rVV10", "program": "dft", "energy_above_hull_meV_per_atom": 269, "band_gap_eV": 1.4, "magnetic_order": "none"}, "notes_on_the_results": {"notes": ["With 2% less and more volume (steps of 0.02 in ln V), and the shape and atoms relaxed, the pressure changes by +0.34 and −0.29 GPa, which is a bulk modulus of 15.6 GPa. Each 1% of volume changes a by 0.35%, b by 0.56% and c by 0.06%, and the angles too.", "The r²SCAN+rVV10 gap changes by −32 meV when squeezed and by +25 meV when stretched, so dE/d ln V is 1.42 eV and dE/dP is −91.4 meV per GPa.", "The least direct gap changes by −22 meV when squeezed and by +17 meV when stretched, so its dE/d ln V is 0.99 eV and its dE/dP is −63.9 meV per GPa.", "A slope of under 1 eV in the volume is within the method's error, so even its sign is unsure.", "The remaining notes are on the crystal's structure and ground state.", "Its volume ends 7% smaller than in the measured structure from which it began. The calculation leaves out thermal and zero-point expansion."]}, "run_times": {"this_property": ["r²SCAN+rVV10 relaxation in a fixed cell, 11 runs (62 atoms, 64 k-points): from 44 s (6 steps) to 4.0 min (9 steps) on 16 vCPUs, summing to 25 min.", "r²SCAN+rVV10 single point with band energies, 3 runs (62 atoms, 16 k-points, bands at 34 k-points): 24 to 38 s each on 16 vCPUs (Intel Xeon), summing to 86 s.", "Together these used 7.1 vCPU-hours."]}}